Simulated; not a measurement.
{"fragment": "CH3C(O)NCH", "formula": "C3H4NO", "face": "Ir(111)", "about": "Part of a network of reactions for the thermal atomic layer deposition of Ir on itself. The slab was cut from the crystal at rev-vdW-DF2's lattice (a = 3.859 Å), and is 11.1 Å thick, with its lowest 67% of atoms held. In rev-vdW-DF2's tests of this slab with Cl, CO and an adatom, a finer k-mesh than the energies' moved an energy of adsorption by up to 0.02 eV (1.0%), a wider cell (where the site was the same) by 0.05 eV (2.3%), and more held layers by 0.06 eV (2.9%), where the percentages are of those energies' mean size.", "method": "Plane-wave PAW DFT. rev-vdW-DF2 made the structures and vibrations, from starts that learned potentials proposed, and r²SCAN+rVV10, optB88-vdW and RPBE are single points on those structures. optB88-vdW is close kin to rev-vdW-DF2, so their agreement shows little, and RPBE has no dispersion, so it binds large fragments too weakly. A star marks what is adsorbed. Each fragment is alone in its cell on a clean face, where a film that grows is crowded and rough. Energies are electronic, with no zero-point energy unless they say so. The slab is Ir96, with its lowest 64 atoms held, in a cell of 1.03 nm² by 30 Å, with a dipole correction. Its k-mesh is 2×2 shifted for structures and 3×3 shifted for energies, which are extrapolated from a Gaussian smearing of 0.2 eV. Each energy had a search for lower electronic states. rev-vdW-DF2's also tested for a magnet, and the other methods have spin only where it found one. Free molecules and solids were relaxed in rev-vdW-DF2 too, in cells and meshes of their own, and each method has one cutoff for them and the slab. Atoms count as bonded within 1.22 times the sum of their covalent radii plus 0.1 Å, and hollows of different stacking aren't told apart. Wavenumbers are with the slab held still, so by the reduced mass the stretch of a bond to one of its atoms is too low, by up to about half where that atom is much the lighter.", "search": "The learned potential PET-MAD relaxed 112 starts, which were made by docking it at random sites. It then tried 96 changes to the lowest. Another learned potential relaxed 144 more starts. DFT relaxed 5 of the proposed structures.", "known_errors": ["Against 9 binding energies of H, O and small molecules on Ru, Rh and Ir, derived from measurements, the mean absolute error was 0.33 eV (29% of the mean size) in rev-vdW-DF2, 0.49 (43%) in r²SCAN+rVV10, 0.33 (29%) in optB88-vdW and 0.29 (25%) in RPBE. In rev-vdW-DF2, all of them were too strong. RPBE's error is mostly that of NH₃ and two alkanes, which it binds too weakly or not at all. In rev-vdW-DF2, 7 differences between them of over 0.2 eV (0.61 on average) were 25% off, and 100% had the right sign. So rev-vdW-DF2 missed our pass mark (0.2 eV and 25%, with differences under 50% off and 85% right in sign). Trends between faces are barely tested. No measured case had a halogen, a precursor or a large ligand, or was on Mo or a compound.", "A random 75 early fragments were searched again, about three times as hard and from another seed. In rev-vdW-DF2 that found a state over 0.1 eV lower (3% of a mean formation energy) in 6 of them, by at most 0.8 eV. The larger ones among them had had about 50 to 65 starts on PET-MAD, where later ones have 112."], "first_starts_that_became_something_else_on_PET-MAD": {"CH3C(O)NC* + H*": 8}, "formation_energy_eV": {"reaction": "3 CH4(g) + NH3(g) + H2O(g) → CH3C(O)NCH* + 6.5 H2(g)", "rev-vdW-DF2": 3.08, "r²SCAN+rVV10": 3.34, "optB88-vdW": 3.09, "RPBE": 4.82, "range": "1.74 eV, 49% of their mean size (0.26 eV without RPBE)", "signs": "agree"}, "in_rev-vdW-DF2": {"bonded": "C to 2 Ir; N to 2 Ir; O to 1 Ir", "bonds_to_the_slab_Å": {"C1–Ir(s)": [2.01, 2.17], "N3–Ir(s)": [2.09, 2.25], "O9–Ir(s)": [2.15]}, "own_bonds_Å": {"C1–H2": 1.1, "C1–N3": 1.4, "N3–C4": 1.38, "C4–C5": 1.49, "C5–H6": 1.1, "C5–H7": 1.1, "C5–H8": 1.09, "C4–O9": 1.26}, "bader_charge_e": -0.48, "bader_charges_e": {"C1": 0.17, "H2": 0.07, "N3": -1.09, "C4": 1.24, "C5": 0.03, "H6": 0.05, "H7": 0.05, "H8": 0.06, "O9": -1.05}, "work_function_eV": {"clean": 5.75, "with_it": 4.47}, "d_band_centre_of_the_bonded_atoms_when_clean_eV": -2.13, "largest_move_of_a_slab_atom_Å": 0.14, "wavenumbers_cm-1": "61 107 151 165 220 269 275 335 521 536 600 668 761 836 976 1002 1146 1176 1259 1347 1406 1420 1497 2946 3009 3018 3068", "poses_and_their_eV_above_it_on_the_structures_mesh": [["C to 2 Ir; N to 2 Ir; O to 1 Ir", 0.0], ["C to 2 Ir; N to 2 Ir; O to 1 Ir", 0.02], ["C to 2 Ir; N to 1 Ir; O to 1 Ir", 0.12], ["C to 2 Ir; N to 1 Ir", 0.16], ["C to 1 Ir; N to 1 Ir", 0.18]], "structure_Å": "C1 0.00 0.00 1.66; H2 0.04 -0.65 2.54; N3 0.71 1.21 1.71; C4 1.70 1.56 2.60; C5 1.58 1.16 4.03; H6 1.79 0.08 4.13; H7 0.57 1.35 4.42; H8 2.33 1.71 4.62; O9 2.68 2.22 2.19; Ir(s) -1.26 -0.09 0.11; Ir(s) 1.50 -0.16 0.11; Ir(s) 0.13 2.33 0.04; Ir(s) 2.92 2.34 0.05"}, "run_times": ["a search for a fragment's poses with the learned potential PET-MAD (105 atoms): 1,485 s on 16 vCPUs (Intel Xeon).", "relaxations with a learned potential, and not DFT (105 atoms): 20 s on one shared H100.", "rev-vdW-DF2 relaxation of a slab, 6 runs (96 to 105 atoms): 58 to 1,387 s each on 16 vCPUs (AMD EPYC, Intel Xeon).", "rev-vdW-DF2 single point on a slab, with a search for lower electronic states, 3 runs (96 to 105 atoms): 37 to 622 s each on 16 vCPUs (AMD EPYC).", "r²SCAN+rVV10 single point on a slab, with a search for lower electronic states, 2 runs (96 to 105 atoms): 276 to 1,126 s each on 16 vCPUs (AMD EPYC).", "optB88-vdW single point on a slab, with a search for lower electronic states, 2 runs (96 to 105 atoms): 70 to 95 s each on 16 vCPUs (AMD EPYC).", "RPBE single point on a slab, with a search for lower electronic states, 2 runs (96 to 105 atoms): 52 to 83 s each on 16 vCPUs (AMD EPYC).", "rev-vdW-DF2 force constants of an adsorbate by finite differences in the DFT code, 2 runs (105 atoms): 971 to 2,022 s each on 16 vCPUs (AMD EPYC, Intel Xeon)."]}